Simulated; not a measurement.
{"material": "amorphous SiO₂/largely crystalline HfO₂ with an oxide layer of 75% Ba and 25% Gd", "family": "dipole layers between amorphous silica and largely crystalline hafnia", "design": {"dopant": "Gd", "codopant": "Ba", "share": 75}, "added_cations_1e14_per_cm2": {"Ba": 5.44, "Gd": 1.81}, "method": "Learned potentials made this structure. NEP89 quenched the two films, and PET-MAD relaxed them, and then, with every mass set to 25 u, melted the middle of the stack at 5000 K, held it at 3200 K for 4.5 ps, cooled it to 1400 K in 9 ps and then to 100 K, and relaxed it. r²SCAN in VASP at 420 eV (PAW, Γ point, dipole correction) then relaxed it for up to 12 steps, towards 0.12 eV/Å. Atoms tagged 0 stayed where the potentials put them, and those tagged 2 moved as one body. A threshold shift is the vacuum step of a blank, which is the same stack with a layer of HfO₂, less this stack's. The learned potential is poor for open 4f shells, so it melted Y in place of Gd, and only the DFT relaxation tells the two apart. There Gd is trivalent, with its 4f electrons held in the core, so their levels are left out of the gap. Our DFT code has no PAW file of Eu, Gd or Yb with 4f in the core, so VASP calculated these cells. The undoped ones are our DFT code's.", "check_against_measurements": "This method missed its check: for six elements, differences between mean shifts were 0.32 V off, where 0.25 was allowed and predicting no change gives 0.44. That supports a large change's direction, and not its size. The other quantities are unchecked. No measured shift was compared for Ba. Measured with Gd alone, in other stacks: about −0.35 V from a cap of unknown dose, though +0.11 V without the gate's silicon overlayer (Caraveo-Frescas et al., Applied Physics Letters, 2012).", "limits": "There is no silicon channel, gate metal or fixed charge, and the layer was put at the interface by hand. The potentials have no explicit long-range electrostatics. PET-MAD's energies favour large dipoles more than r²SCAN's do, so it probably exaggerates differences between layers. The slab's free faces can set its gap. The melt's height is fixed by an assumed volume for each oxide, which the added thickness mostly repeats.", "note": "This is one small glass. Its step scatters from glass to glass by 0.6 to 1.2 V, depending on the layer, so only the mean of many is a prediction. A state's shares are of its weight inside VASP's PAW spheres, and another division would give other shares.", "zero_of_the_shifts": "The blank only adds HfO₂ to HfO₂, which should shift nothing, yet its vacuum step lies 0.26 ± 0.05 V from that of the stack with no layer, for an unknown cause. So the zero of these shifts is unsure by about that much, and those from the blank were mostly more negative than the measured ones.", "threshold_shift_of_all_cells_V": {"mean": -1.005, "standard_error": 0.079, "cells": 126, "mean_from_the_stack_with_no_layer": -0.74}, "r2SCAN": {"vacuum_step_hafnia_less_silica_eV": -1.346, "slab_gap_eV": 3.675, "highest_filled_state_shares": {"Si": 0.0, "O": 0.87, "Hf": 0.01, "Ba": 0.05, "Gd": 0.07}, "lowest_empty_state_shares": {"Si": 0.0, "O": 0.16, "Hf": 0.83, "Ba": 0.0, "Gd": 0.0}, "threshold_shift_V": -0.259, "largest_force_left_eV_per_angstrom": 0.323, "dopants": {"Ba": {"effective_coordination_number": 6.21, "oxygen_bond_angstrom": 2.725, "share_of_its_oxygens_on_Si": 0.4, "share_of_its_oxygens_on_Hf": 0.67}, "Gd": {"effective_coordination_number": 5.38, "oxygen_bond_angstrom": 2.272, "share_of_its_oxygens_on_Si": 0.64, "share_of_its_oxygens_on_Hf": 0.36}}, "Si_O_Si_bridges": 42, "oxygens_on_one_Si": 12, "O_O_bonds": 0}, "structure_from_the_learned_potentials": {"cell_angstrom": [10.5, 10.5, 30.0], "elements": "Si Si O O Si O O Si O Si Si Si O O O O Si Si O O O O Si O O O O O Si O Si O O O O O Si O Si O Si O O O O O O O O O Si O Si Si Si Si O Si O O O O O Si Si O O O O O O Si O Hf O Hf O O O O O O O O O Hf O Hf Hf O O O O O O Hf Hf O Hf Hf O O O O O O Hf Hf O Hf Hf Hf O O Hf O Hf O O Hf O Hf O O Hf Hf O Hf O O O O O O Hf O O O O Hf O Hf O O O O Ba O Ba Ba O Ba Ba O O O Gd O Gd Ba O", "tags": "01100001000110100010110101011010010101101011100000010111000111101101010122212111112121121221121211112112222111212221222222221211222111221122111111111111111111111", "positions_angstrom": [[4.136, 7.156, 6.596], [9.794, 10.229, 13.212], [0.974, 6.437, 10.331], [8.192, 3.64, 8.914], [0.783, 10.255, 6.248], [3.46, 0.611, 9.28], [5.888, 6.121, 8.814], [3.765, 8.002, 11.979], [10.328, 5.417, 8.192], [1.398, 2.364, 6.741], [1.23, 7.497, 6.167], [3.955, 4.843, 18.217], [8.366, 7.17, 11.918], [1.045, 3.868, 6.317], [2.256, 3.035, 9.946], [9.166, 0.664, 9.113], [3.33, 0.616, 7.672], [4.938, 7.411, 9.211], [2.486, 7.081, 12.477], [4.761, 0.127, 7.133], [0.239, 0.986, 13.583], [1.02, 3.917, 15.477], [5.347, 4.935, 7.792], [3.052, 9.246, 11.205], [4.253, 4.158, 8.701], [8.374, 0.512, 12.798], [7.31, 9.97, 7.349], [4.338, 0.113, 14.313], [9.013, 8.329, 11.037], [4.71, 5.647, 6.476], [8.698, 2.214, 9.732], [0.608, 2.029, 8.122], [0.932, 1.259, 5.612], [1.293, 0.709, 10.511], [3.703, 7.352, 8.154], [0.971, 5.07, 12.701], [5.804, 9.42, 7.417], [4.698, 3.435, 11.251], [1.778, 5.879, 11.59], [8.168, 1.87, 6.967], [0.974, 2.098, 9.738], [9.794, 10.191, 6.844], [9.466, 9.531, 14.652], [7.847, 9.476, 10.729], [3.043, 5.243, 10.839], [0.265, 6.257, 5.723], [1.03, 7.616, 7.796], [5.348, 8.243, 6.349], [2.071, 10.156, 7.266], [5.714, 8.797, 8.921], [7.937, 3.423, 7.34], [6.403, 4.618, 12.95], [8.584, 0.428, 7.591], [2.848, 0.277, 10.762], [3.61, 3.919, 10.169], [4.795, 0.839, 12.989], [6.418, 3.913, 7.164], [10.377, 4.962, 6.63], [2.784, 7.264, 5.739], [4.645, 7.3, 10.78], [10.101, 9.178, 11.989], [10.1, 2.682, 10.45], [4.306, 3.365, 17.762], [0.256, 6.779, 8.961], [5.024, 3.795, 12.852], [5.335, 2.301, 13.466], [2.973, 2.084, 7.043], [9.583, 7.792, 9.574], [0.846, 8.879, 5.396], [3.472, 1.119, 12.005], [8.918, 4.305, 6.386], [7.395, 0.296, 11.532], [3.569, 0.33, 24.54], [10.188, 7.328, 23.076], [6.055, 2.079, 22.776], [9.281, 5.378, 19.965], [6.052, 5.578, 22.783], [5.218, 7.425, 20.963], [9.209, 4.811, 18.002], [7.62, 6.71, 20.266], [5.443, 5.576, 18.446], [2.727, 7.665, 15.575], [0.803, 9.076, 22.784], [10.245, 7.056, 20.996], [0.801, 5.579, 22.789], [0.244, 8.832, 20.063], [7.561, 0.319, 20.808], [2.276, 2.079, 24.168], [7.601, 0.103, 18.608], [8.817, 3.827, 24.544], [8.778, 2.084, 22.58], [7.734, 4.11, 20.322], [0.199, 0.202, 20.566], [3.531, 2.086, 22.584], [3.68, 8.178, 18.218], [10.188, 3.828, 23.073], [0.832, 0.867, 18.444], [0.843, 5.98, 18.951], [0.634, 4.524, 17.32], [7.014, 2.265, 20.809], [6.053, 9.077, 22.781], [9.332, 1.022, 18.099], [1.23, 2.796, 18.359], [3.529, 9.076, 22.587], [3.566, 3.828, 24.542], [8.775, 5.577, 22.588], [2.274, 5.577, 24.173], [3.856, 9.132, 19.98], [4.796, 0.214, 21.006], [7.113, 8.724, 20.758], [2.274, 9.077, 24.171], [9.343, 0.662, 15.961], [8.817, 0.331, 24.534], [8.816, 7.328, 24.546], [7.524, 9.077, 24.169], [2.181, 7.856, 20.521], [10.192, 0.329, 23.067], [6.376, 3.827, 24.594], [3.526, 5.577, 22.586], [7.525, 2.079, 24.164], [3.566, 7.327, 24.541], [4.941, 0.329, 23.07], [6.378, 0.33, 24.594], [1.126, 3.827, 24.6], [1.745, 5.884, 20.719], [7.523, 5.577, 24.171], [6.055, 9.25, 19.169], [5.977, 5.561, 20.359], [1.128, 0.329, 24.594], [1.126, 7.33, 24.604], [6.375, 7.329, 24.596], [8.627, 2.362, 15.451], [0.16, 4.282, 20.905], [2.817, 5.464, 17.225], [4.938, 3.828, 23.069], [8.778, 9.074, 22.586], [5.382, 3.675, 21.011], [2.59, 0.005, 19.219], [0.804, 2.08, 22.781], [4.938, 7.326, 23.07], [8.717, 8.941, 19.454], [2.008, 7.483, 17.346], [3.334, 5.044, 19.773], [0.656, 8.89, 18.14], [6.926, 6.931, 15.114], [5.873, 0.117, 12.007], [3.393, 2.259, 20.018], [0.816, 0.659, 16.483], [9.408, 3.339, 13.238], [2.394, 1.827, 14.818], [0.55, 6.35, 16.298], [6.853, 3.64, 16.854], [8.826, 7.617, 16.453], [7.645, 10.14, 16.677], [6.662, 1.875, 18.903], [7.529, 1.763, 10.75], [2.157, 5.694, 14.606], [3.806, 4.43, 13.732], [6.601, 6.756, 13.068], [5.093, 8.71, 15.843], [4.806, 8.055, 13.173]]}, "structure_after_r2SCAN": {"cell_angstrom": [10.5, 10.5, 30.0], "elements": "Si Si O O Si O O Si O Si Si Si O O O O Si Si O O O O Si O O O O O Si O Si O O O O O Si O Si O Si O O O O O O O O O Si O Si Si Si Si O Si O O O O O Si Si O O O O O O Si O Hf O Hf O O O O O O O O O Hf O Hf Hf O O O O O O Hf Hf O Hf Hf O O O O O O Hf Hf O Hf Hf Hf O O Hf O Hf O O Hf O Hf O O Hf Hf O Hf O O O O O O Hf O O O O Hf O Hf O O O O Ba O Ba Ba O Ba Ba O O O Gd O Gd Ba O", "tags": "01100001000110100010110101011010010101101011100000010111000111101101010122212111112121121221121211112112222111212221222222221211222111221122111111111111111111111", "positions_angstrom": [[4.136, 7.156, 6.596], [9.839, 10.14, 13.176], [1.147, 6.504, 10.219], [8.192, 3.64, 8.914], [0.783, 10.255, 6.248], [3.46, 0.611, 9.28], [5.888, 6.121, 8.814], [3.796, 8.014, 11.968], [10.328, 5.417, 8.192], [1.398, 2.364, 6.741], [1.23, 7.497, 6.167], [3.745, 4.693, 17.677], [8.314, 7.162, 11.943], [1.045, 3.868, 6.317], [2.26, 3.026, 9.967], [9.166, 0.664, 9.113], [3.33, 0.616, 7.672], [4.938, 7.411, 9.211], [2.524, 7.07, 12.396], [4.761, 0.127, 7.133], [0.22, 0.913, 13.67], [1.024, 3.812, 15.097], [5.347, 4.935, 7.792], [3.08, 9.24, 11.18], [4.253, 4.158, 8.701], [8.419, 0.456, 12.801], [7.31, 9.97, 7.349], [4.295, 0.057, 14.343], [8.98, 8.295, 11.038], [4.71, 5.647, 6.476], [8.687, 2.208, 9.733], [0.608, 2.029, 8.122], [0.932, 1.259, 5.612], [1.289, 0.697, 10.507], [3.703, 7.352, 8.154], [1.048, 5.01, 12.497], [5.804, 9.42, 7.417], [4.763, 3.322, 11.192], [1.88, 5.878, 11.468], [8.168, 1.87, 6.967], [0.975, 2.092, 9.737], [9.794, 10.191, 6.844], [9.525, 9.403, 14.581], [7.832, 9.46, 10.731], [3.175, 5.223, 10.807], [0.265, 6.257, 5.723], [1.03, 7.616, 7.796], [5.348, 8.243, 6.349], [2.071, 10.156, 7.266], [5.714, 8.797, 8.921], [7.937, 3.423, 7.34], [6.705, 4.307, 12.809], [8.584, 0.428, 7.591], [2.848, 0.269, 10.762], [3.648, 3.861, 10.158], [4.754, 0.804, 13.032], [6.418, 3.913, 7.164], [10.377, 4.962, 6.63], [2.784, 7.264, 5.739], [4.687, 7.302, 10.784], [10.127, 9.133, 11.92], [10.1, 2.677, 10.43], [4.003, 3.247, 17.042], [0.256, 6.779, 8.961], [5.197, 3.72, 12.745], [5.221, 2.288, 13.547], [2.973, 2.084, 7.043], [9.552, 7.71, 9.6], [0.846, 8.879, 5.396], [3.462, 1.093, 12.017], [8.918, 4.305, 6.386], [7.401, 0.277, 11.558], [3.326, 0.203, 23.948], [9.946, 7.201, 22.485], [5.812, 1.952, 22.185], [9.032, 5.352, 19.447], [5.81, 5.451, 22.192], [4.954, 7.302, 20.391], [8.914, 4.864, 17.485], [7.377, 6.653, 19.666], [5.233, 5.397, 17.918], [2.546, 7.746, 15.264], [0.561, 8.95, 22.192], [9.978, 6.985, 20.423], [0.559, 5.452, 22.198], [0.062, 8.815, 19.681], [7.234, 0.258, 20.299], [2.033, 1.952, 23.577], [7.342, 0.134, 18.121], [8.575, 3.7, 23.953], [8.536, 1.957, 21.989], [7.52, 4.08, 19.814], [-0.32, 0.188, 20.334], [3.289, 1.958, 21.993], [3.394, 8.171, 17.898], [9.946, 3.701, 22.482], [0.426, 1.078, 18.456], [0.658, 5.762, 18.448], [0.309, 4.444, 16.833], [6.86, 2.238, 20.297], [5.811, 8.95, 22.189], [9.06, 1.167, 17.869], [1.042, 2.884, 18.09], [3.287, 8.949, 21.996], [3.324, 3.701, 23.951], [8.533, 5.45, 21.996], [2.032, 5.45, 23.581], [3.434, 8.899, 19.712], [4.558, -0.045, 20.425], [6.884, 8.679, 20.148], [2.032, 8.95, 23.58], [9.353, 0.715, 15.721], [8.575, 0.204, 23.943], [8.573, 7.201, 23.955], [7.281, 8.95, 23.577], [1.914, 7.551, 20.146], [9.949, 0.202, 22.476], [6.134, 3.7, 24.002], [3.284, 5.45, 21.995], [7.283, 1.952, 23.573], [3.324, 7.2, 23.95], [4.699, 0.202, 22.478], [6.136, 0.203, 24.003], [0.884, 3.7, 24.009], [1.531, 5.589, 20.186], [7.281, 5.45, 23.58], [5.974, 9.137, 18.486], [5.784, 5.451, 19.813], [0.886, 0.202, 24.003], [0.883, 7.203, 24.012], [6.133, 7.202, 24.005], [8.813, 2.53, 15.349], [-0.152, 4.147, 20.382], [2.7, 5.482, 16.738], [4.695, 3.701, 22.477], [8.535, 8.947, 21.994], [5.184, 3.56, 20.452], [1.954, -0.265, 19.224], [0.561, 1.953, 22.189], [4.696, 7.199, 22.479], [8.537, 8.967, 18.985], [1.774, 7.401, 16.977], [3.134, 4.788, 19.233], [0.351, 8.577, 17.779], [6.805, 6.499, 15.049], [5.886, 0.147, 12.067], [3.503, 1.968, 19.252], [0.681, 0.596, 16.567], [9.577, 3.387, 13.093], [2.419, 1.693, 15.072], [0.376, 6.243, 15.869], [6.634, 3.896, 15.949], [8.692, 7.605, 16.306], [7.583, 10.249, 16.213], [6.323, 1.845, 18.449], [7.536, 1.732, 10.758], [2.229, 5.671, 14.386], [4.191, 4.718, 13.535], [6.5, 6.52, 12.971], [5.008, 8.546, 15.774], [4.831, 8.055, 13.163]]}, "run_times": ["melt and quench of 2 cells with the learned potential PET-MAD, 64 runs (161 atoms): 1,948 to 7,378 s each on 4 vCPUs (AMD EPYC, Intel Xeon).", "r²SCAN relaxation in VASP, 126 runs (161 atoms): 1,208 to 7,001 s each on 16 vCPUs (AMD EPYC, Intel Xeon).", "HSE06 single point in VASP, 4 runs (161 atoms): 1,937 to 2,268 s each on 16 vCPUs (AMD EPYC)."]}